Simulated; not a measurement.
{"formula": "CePaCo2P2", "space_group": "P-3m1", "property": "magnetic ground state among collinear orders", "method": {"name": "r²SCAN", "program": "dft", "known_error": "On compounds of Ce, Yb and the actinides in our tests, it told rightly whether a magnet has a net moment or is an antiferromagnet in 29 of 41, and gave moments to 30 of 43 that have no magnetic order. Its competing phases and elements may have used any of our builds. Put on one zero, their energies agreed within 0.13 meV per atom in nine of ten, but about one magnetic run in fifty ended in another state."}, "notes": ["The moments are spins alone, and a site's is that within a sphere whose radius is about 0.4 of its atom's shortest bond.", "The values with spin–orbit coupling rest on a further run, with no atom moved and the spins started along c. All the others leave it out. A small change in Ce's spin doesn't show that the coupling matters little.", "Few compounds of Pa have been made, so a missing competing phase is likelier than usual.", "r²SCAN leaves the 4f electron of trivalent Ce at the Fermi level, which can make an insulator a metal. A partly filled 4f shell has several states in r²SCAN, and a calculation can end in one that is up to 0.1 eV per atom above the lowest. r²SCAN puts the magnetic metals Cr, Fe and Co too low in energy beside many of their compounds, so one that has been made can seem unstable, most of all where that element is among its competing phases.", "Plain r²SCAN's moments in the antiferromagnetic metals that we tested were about right where the measured ones are large, but 1 to 2 μB too high where those are about 2 μB or less. Plain r²SCAN also gives moments, small or large, to many metals that have no magnetic order.", "DFT can miss strong correlation in the 5f bands of protactinium, so the real states at the Fermi level may be quite different.", "The moment on Ce is the spin alone, without the orbital moment, which opposes the spin and is usually larger."], "caution": "Some of these results are doubtful; see the notes after them.", "values": {"magnetic_order": "antiferromagnetic", "kind_of_order_is_decided_in_this_method": true, "net_moment_μB_per_formula_unit": 0.0, "site_moments_μB": {"Ce": [0.65, -0.65], "Co": [0.49, -0.49]}, "with_spin_orbit": {"sizes_of_spin_moments_μB": {"Ce": 0.61, "Co": 0.46}}, "without_it_on_the_same_k_points": {"sizes_of_spin_moments_μB": {"Ce": 0.65, "Co": 0.49}}, "list_of_orders": [{"order": "the ground state's order (spins opposed in all of the Co–Co pairs at 4.06 Å and none of the Ce–Ce pairs at 3.88 Å)", "energy_meV_per_magnetic_atom": -10.7}, {"order": "parallel spins (0.2 μB on Pa and 0.2 μB on Co)", "energy_meV_per_magnetic_atom": 0}, {"order": "spins opposed in 2/3 of the Ce–Ce pairs at 3.88 Å (0.4 μB on Ce and 0.1 μB on Co)", "energy_meV_per_magnetic_atom": 5.8}]}, "structure": {"cell": {"a": 3.88, "c": 7.811}, "sites": [["Ce", "1a", 0, 0, 0], ["Pa", "1b", 0, 0, 0.5], ["Co", "2d", "1/3", "2/3", 0.2827], ["P", "2d", "1/3", "2/3", 0.7555]], "relaxed_in": "r²SCAN", "starting_structure": "a calculated one from the Alexandria database"}, "ground_state": {"method": "r²SCAN", "program": "dft", "energy_above_hull_meV_per_atom": 14}, "notes_on_the_results": {"notes": ["By their coarse meshes of k-points, the list's energies can be several meV off.", "Co spins are parallel out to 3.88 Å, and opposed in all of the Co–Co pairs at 4.07 Å and in none at 4.95 Å. Ce spins are parallel out to 7.76 Å, and opposed in all of the Ce–Ce pairs at 7.81 Å and in all at 8.72 Å. The spins form alternating (001) layers, 2.2 to 3.4 Å apart.", "This is the lowest state found from 13 collinear starts. The list's distances and energies, per Ce or Co atom, are from rougher runs with fewer k-points, on the structure relaxed from parallel spins. With the two compared states relaxed and with the full k-points, this state lies 10.6 meV per Ce or Co atom below parallel spins. The list leaves out the state without moments, which lies at +8.3."]}}